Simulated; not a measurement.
{"formula": "Zr4InAl", "space_group": "C2/m", "property": "Bader charges", "method": {"name": "r²SCAN, with Bader's analysis of the density", "program": "our DFT code", "known_error": "In our tests on over 100 crystals, our DFT code's and VASP's mean charges of an element differed by 0.01 e in the median, and by about 0.3 e at most, in perchlorates, where our DFT code's match a calculation with all the electrons."}, "notes": ["A Bader charge is not an oxidation state: in a salt it's usually smaller, and in an alloy it also counts how the atoms share the space.", "Our own script averages the atoms' charges, and gives any maximum of the density on a bond between two like atoms of a non-metal or metalloid to those atoms.", "Electrons between the atoms, as in an electride, count as an atom's unless the density has a maximum there."], "values": {"mean_charges_e": {"Zr": 0.52, "In": -1.1, "Al": -0.97}, "mean_basin_volumes_Å3": {"Zr": 20.1, "In": 26.3, "Al": 22.9}}, "structure": {"cell": {"a": 10.572, "b": 3.278, "c": 8.106, "beta": 112.49}, "sites": [["Zr", "4i", 0.3368, 0, 0.1758], ["Zr", "4i", 0.3396, 0, 0.6628], ["In", "2a", 0, 0, 0], ["Al", "2c", 0, 0, 0.5]], "relaxed_in": "r²SCAN", "starting_structure": "a calculated one from the Alexandria database"}, "ground_state": {"method": "r²SCAN", "program": "our DFT code", "energy_above_hull_meV_per_atom": 76, "magnetic_order": "none"}, "run_times": {"this_property": ["Our DFT code, r²SCAN single point with Bader charges (6 atoms, 800 k-points): 33 s on 4 vCPUs (Intel Xeon)."]}}